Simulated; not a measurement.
{"formula": "NaSr3Br7", "space_group": "Cmcm", "property": "orbital make-up of the electronic states", "method": {"name": "r²SCAN+rVV10, with Löwdin's projections of the states", "program": "our DFT code", "known_error": "In our tests on 61 crystals, our DFT code and VASP agreed within 0.05 eV on a centre and 1 point on a share nine times in ten, but another choice of orbitals often changes a share by 10 to 60% of itself, and typically moves a centre by 0.1 eV, or by 0.3 for an early metal's d and 0.7 for a metal's p."}, "notes": ["Our DFT code projects the states on free atoms' orbitals, made orthogonal by Löwdin's method, and our own script averages over energy, so counts and shares are approximate.", "A shell's centre is the mean energy of the middle 80% of its filled states, over all its element's atoms, and its marks are the means around their 10% and 90% points. Its count includes its share of the bonds, so a formally empty shell has one too.", "Energies are from the valence-band top, and states are counted down to −17 eV. A shell may have gaps between its marks, so its centre is a mean and needn't be a level. Weight in a distant band can pull a mark far out, and the centre too.", "The shares of the highest filled and the lowest empty state are means over any states that are degenerate with them. Those within 0.3 eV can differ, since a flatter band nearby can outweigh that state.", "The empty d shell of Sr is projected on for the shares, and not for the counts.", "The d shell of Sr is wide enough to take in part of the neighbours' states, so its weight in the filled states can be too high.", "These states are calculated without spin–orbit coupling, which would split Br 4p.", "The remaining notes are on the crystal's structure and ground state.", "The gap of a halide in r²SCAN+rVV10 is typically 25 to 35% too narrow, by our tests."], "caution": "Some of these results are doubtful; see the notes after them.", "structure": {"cell": {"a": 10.423, "b": 14.316, "c": 9.985}, "sites": [["Na", "4a", 0, 0, 0], ["Sr", "4b", 0, 0.5, 0], ["Sr", "8g", 0.2241, 0.227, 0.25], ["Br", "4c", 0, 0.0903, 0.25], ["Br", "4c", 0, 0.3674, 0.25], ["Br", "4c", 0, 0.6378, 0.25], ["Br", "16h", 0.2311, 0.1239, 0.5293]], "relaxed_in": "r²SCAN+rVV10", "starting_structure": "a calculated one from the Alexandria database"}, "values": {"filled_shells": {"Br 4p": {"electrons_per_atom": 5.8, "centre_eV": -1.52, "lower_mark_eV": -2.6, "upper_mark_eV": -0.4}}, "shares_within_0.3_eV_of_the_valence_band_top_percent": {"Br 4p": 97, "Sr 4d": 2, "the rest": 1}, "shares_within_0.3_eV_of_the_conduction_band_bottom_percent": {"Sr 4d": 7, "Br 4p": 2, "the rest": 91}, "shares_of_the_highest_filled_state_percent": {"Br 4p": 99, "the rest": 1}, "shares_of_the_lowest_empty_state_percent": {"Sr 4d": 5, "the rest": 94}}, "ground_state": {"method": "r²SCAN+rVV10", "program": "our DFT code", "energy_above_hull_meV_per_atom": 63, "magnetic_order": "none"}, "notes_on_the_results": {"notes": ["The rest of the states lies in shells that aren't named, such as most elements' outer s, or in no orbital, as between the atoms. At the conduction-band bottom it is so large that the named shells are a poor description. Most metals' empty p shells aren't projected on, so their neighbours' counts and shares take in part of that weight."]}, "run_times": {"this_property": ["Our DFT code, r²SCAN+rVV10 single point with density of states, 2 runs (22 atoms, 3×3×3 k-mesh, 294-point k-mesh for the density of states): 97 s to 2.2 min each on 16 vCPUs (Intel Xeon).", "Of these, the runs added for the analysis of the shells (methods run: r²SCAN+rVV10) used 35 vCPU-minutes.", "Of these, the runs added for the analysis of the band edges (methods run: r²SCAN+rVV10) used 26 vCPU-minutes.", "A calculation may also rest on runs that weren't added for it."]}}